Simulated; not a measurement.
{"formula": "Cu2CdGeTe2Se2", "space_group": "Fmm2", "property": "point defect", "of": {"defect": "Mg on Cu's site"}, "method": {"name": "r²SCAN+rVV10 supercell at one k-point, searched from several starting structures in PBEsol, corrected for its size, and set against HSE06's band edges", "program": "VASP 6.6.1, with our DFT code for the band edges and the permittivity, and pydefect 0.10.1 for the correction", "known_error": "Twenty donors' levels were 0.15 eV from measured ones on average, but the seven deeper than 0.1 eV were 0.4 off and the worst 1.4; formation energies were 0.5 eV off for Schottky and Frenkel pairs, nearly all in halides, and a like calculation of neutral oxygen vacancies was 0.8 eV off; those tests had no host whose gap r²SCAN closes."}, "notes": ["The remaining notes are on the crystal's structure and ground state.", "r²SCAN+rVV10 puts Cu's and Ag's filled d levels too high, so such a compound's gap is typically 0.6 to 1.1 eV too narrow, and can close."], "caution": "Some of these results are doubtful; see the notes after them.", "values": {"host_band_gap_eV": 0.61, "stable_charges": [1, 0], "transition_levels": [{"charges": "+1/0", "above_valence_band_eV": 0.59, "below_conduction_band_eV": 0.02, "kind": "shallow donor"}], "formation_energy_with_fermi_level_at_valence_band_top_eV": {"+1": 0.48, "0": 1.07}, "formation_energy_with_fermi_level_in_mid_gap_eV": 0.79, "growth_for_these_energies": {"favours_the_defect": "most", "chemical_potentials_from_elements_at_0_K_eV": {"Mg": -2.46, "Cu": -0.13}, "in_equilibrium_with": ["the phases into which the crystal would decompose, in its place", "elemental Ge", "solid GeTe from Alexandria", "solid Cu₅Ge₂Se₇ (structure by analogy)", "solid Cu₃GeTe₄ (structure by analogy)", "solid Mg₂GeSe₄ from the Materials Project"]}}, "structure": {"cell": {"a": 8.407, "b": 8.452, "c": 11.439}, "sites": [["Cu", "8b", 0.25, 0.25, 0], ["Cd", "4a", 0, 0, 0.2255], ["Ge", "4a", 0, 0, 0.732], ["Te", "8c", 0, 0.2381, 0.8752], ["Se", "8d", 0.2285, 0, 0.6016]], "relaxed_in": "r²SCAN+rVV10", "starting_structure": "a calculated one from the Open Quantum Materials Database"}, "ground_state": {"method": "r²SCAN+rVV10", "program": "our DFT code", "energy_above_hull_meV_per_atom": 30, "magnetic_order": "none"}, "notes_on_the_results": {"notes": ["Charges from +1 to −1 were calculated, in a supercell of 48 atoms whose images lie 11.0 Å apart. There, at one mean-value k-point, away from Γ, VASP relaxed ten defect structures with PBEsol, and then, with r²SCAN+rVV10, the best at each charge that the defect held. A relaxation stops, often at its first step in the second functional, once it is predicted to gain under 4 meV more in the first or 8 meV in the second, and that gain is counted. One that runs out of steps may have up to 50 meV left. The size correction (after Kumagai and Oba) uses a static permittivity of 12.8 to 13.6 by axis, from our DFT code's perturbation theory with r²SCAN. That functional gives this crystal a direct gap of only 0.06 eV, so the permittivity is a rough one, from a coarse k-mesh that avoids the points of high symmetry.", "Aligned by the mean electrostatic potential, HSE06's valence-band top lies 0.42 eV below r²SCAN+rVV10's, and its conduction-band bottom 0.15 eV above r²SCAN+rVV10's, whose gap is 0.04 eV with the supercell's settings. Since its bands meet or nearly do, r²SCAN+rVV10's edges needn't be the same states as HSE06's, so whatever rests on them is rough. Spin–orbit coupling is left out, and may narrow that gap by up to a few tenths of an eV. Unless it is said below, a deep level stays put while those edges move, so its depth changes by that edge's shift.", "The level (+1/0) is shallow: no deeper state of its electron was found by a search that began in PBEsol, and a hydrogen-like model with a calculated band mass of 0.22 free-electron masses binds it by roughly 0.017 eV.", "At a charge of +1, it has 2 Se at 2.56 Å and 2 Te at 2.72 Å, where Cu had 2 Se at 2.42 Å and 2 Te at 2.54 Å.", "These energies put the crystal 30 meV per atom above its competing phases of other formulas, which is within the functional's error, so it is taken as level with them, which narrows the chemical potentials' range or fixes them.", "At a charge of −1 the extra electrons spread widely from each of the search's usual starting structures that settled in PBEsol, whose conduction band lies too low. So four distorted starting structures were relaxed again at a k-point where that band lies 0.27 eV higher. None gave a settled structure with those electrons localised in the gap. A DX centre isn't ruled out.", "With so narrow a gap in r²SCAN the bands are far from parabolic, so the band mass is rough, and so is a shallow level's depth. Only the nearest neighbours are listed, so longer bonds may be left out."]}, "run_times": {"this_property": ["Our DFT code, r²SCAN single point, 2 runs (8 atoms): 12 s (4×4×4 k-mesh) and 37 s (432 k-points) on 4 vCPUs (AMD EPYC).", "Our DFT code, r²SCAN single point with band energies (8 atoms, 245 k-points, bands at 183 k-points): 16 s on 16 vCPUs (AMD EPYC).", "Our DFT code, r²SCAN single point with band energies, 3 runs (8 atoms): from 17 s (5×5×5 k-mesh, bands at 4 k-points) to 25 s (245 k-points, bands at 4 k-points) on 4 vCPUs (AMD EPYC), summing to 64 s.", "Our DFT code, HSE06 single point with band energies, 2 runs (8 atoms, 75 k-points): 90 s (bands at 4 k-points) and 1.7 min (bands at 3 k-points) on 16 vCPUs (AMD EPYC).", "Our DFT code, HSE06 single point (8 atoms, 75 k-points): 66 s on 16 vCPUs (AMD EPYC).", "Our DFT code, r²SCAN DFPT permittivity and Born charges with their ground state (8 atoms, 45 k-points): 14 min on 4 vCPUs (AMD EPYC).", "Our DFT code, r²SCAN DFPT Γ-point phonons with their ground state (8 atoms, 45 k-points): 14 min on 16 vCPUs (AMD EPYC).", "pydefect, finite-size charge corrections, 9 runs: 2 s each on 4 vCPUs, summing to 18 s.", "Its runs, timed or not, include those on the perfect crystal, and any on an element, but not those behind its hull of competing phases."]}}